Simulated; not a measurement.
{"formula": "LiAl(PO4)F", "space_group": "P-1", "property": "spin–orbit splittings at the band edges", "method": {"name": "r²SCAN with spin–orbit coupling", "program": "dft", "known_error": "In our tests on 11 semiconductors with no atom heavier than tellurium, r²SCAN's split-off energies were typically 5% under the measured ones (in Carrier and Wei, arXiv:cond-mat/0403409), while its gaps are usually too narrow, and its spin splittings have had only one test against measurement (Sakano et al., arXiv:1205.3005)."}, "notes": ["The bands, and so the gap, were made self-consistent with spin–orbit coupling, with no atom moved.", "The crystal has an inversion, which with time reversal keeps every level twofold, so no band's spins are split.", "Coordinates of k are in the reciprocal axes of the conventional cell.", "The remaining notes are on the crystal's structure and ground state.", "The gap in r²SCAN is typically 20 to 30% too narrow, by our tests."], "values": {"r²SCAN_gap_without_the_coupling_eV": 6.97, "r²SCAN_gap_with_the_coupling_eV": 6.97, "valence_top_at": "zone-boundary point k = (0.5, 0, 0)", "conduction_bottom_at": "Γ", "valence_spin_splitting_meV": 0, "valence_spin_splitting_coefficient_α_eV_Å": 0, "conduction_spin_splitting_meV": 0, "conduction_spin_splitting_coefficient_α_eV_Å": 0}, "structure": {"cell": {"a": 5.067, "b": 5.139, "c": 6.921, "alpha": 107.67, "beta": 107.46, "gamma": 98.44}, "sites": [["Li", "2i", 0.2734, 0.6238, 0.2593], ["Al", "1a", 0, 0, 0], ["Al", "1b", 0, 0, 0.5], ["P", "2i", 0.3248, 0.6467, 0.7491], ["O", "2i", 0.1185, 0.6806, 0.8744], ["O", "2i", 0.2553, 0.7889, 0.5809], ["O", "2i", 0.2994, 0.3307, 0.6368], ["O", "2i", 0.3618, 0.2361, 0.0973], ["F", "2i", 0.0904, 0.9262, 0.2528]], "relaxed_in": "r²SCAN", "starting_structure": "a calculated one from the Materials Project"}, "ground_state": {"method": "r²SCAN", "program": "dft", "energy_above_hull_meV_per_atom": 0, "magnetic_order": "none"}, "notes_on_the_results": {"notes": ["Without the coupling, neither edge is a threefold level that lies clear of the other bands, so no split-off energy is given."]}, "run_times": {"this_property": ["r²SCAN+SOC single point with band energies (16 atoms, 72 k-points, with a search for the band edges over many further k-points): 10 s on 16 vCPUs (AMD EPYC)."]}}